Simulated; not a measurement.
{"formula": "La6FeAs2", "space_group": "P-62m", "property": "magnetic ground state among collinear orders", "method": {"name": "r²SCAN+rVV10", "program": "dft", "known_error": "On metals of V to Ni other than oxides and halides in our tests, it told rightly whether a magnet has a net moment or is an antiferromagnet in 82 of 96, made strong magnets' net moments 14% too large on average, and gave moments to 13 of 22 that have no magnetic order. Its competing phases and elements may have used any of our builds. Put on one zero, their energies agreed within 0.13 meV per atom in nine of ten, but about one magnetic run in fifty ended in another state."}, "notes": ["The moments are spins alone, and a site's is that within a sphere whose radius is about 0.4 of its atom's shortest bond.", "A label such as La1 counts that element's sites, in the structure's order.", "r²SCAN puts the magnetic metals Cr, Fe and Co too low in energy beside many of their compounds, so one that has been made can seem unstable, most of all where that element is among its competing phases.", "Plain r²SCAN's moments in the antiferromagnetic metals that we tested were about right where the measured ones are large, but 1 to 2 μB too high where those are about 2 μB or less. Plain r²SCAN also gives moments, small or large, to many metals that have no magnetic order."], "caution": "Some of these results are doubtful; see the notes after them.", "structure": {"cell": {"a": 8.043, "c": 4.452}, "sites": [["La", "3f", 0.436, 0, 0], ["La", "3g", 0.7664, 0, 0.5], ["Fe", "1a", 0, 0, 0], ["As", "2d", "1/3", "2/3", 0.5]], "relaxed_in": "r²SCAN+rVV10", "starting_structure": "a calculated one from the Alexandria database"}, "values": {"magnetic_order": "antiferromagnetic", "kind_of_order_is_decided_in_this_method": true, "net_moment_μB_per_formula_unit": 0.0, "site_moments_μB": {"La1": [0.15, -0.15, 0.09, -0.09], "Fe": [2.62, -2.62]}, "list_of_orders": [{"order": "the ground state's order (spins opposed in all of the Fe–Fe pairs at 4.41 Å and 2/3 at 8.07 Å)", "energy_meV_per_magnetic_atom": -128}, {"order": "spins opposed in all of the Fe–Fe pairs at 4.41 Å and none at 8.07 Å", "energy_meV_per_magnetic_atom": -101}, {"order": "spins opposed in none of the Fe–Fe pairs at 4.41 Å and 2/3 at 8.07 Å", "energy_meV_per_magnetic_atom": -13.3}, {"order": "parallel spins", "energy_meV_per_magnetic_atom": 0}]}, "ground_state": {"method": "r²SCAN+rVV10", "program": "dft", "energy_above_hull_meV_per_atom": 93}, "notes_on_the_results": {"notes": ["By their coarse meshes of k-points, the list's energies can be several meV off.", "Spins are opposed in all of the Fe–Fe pairs at 4.45 Å. The spins form alternating (101) layers, 3.8 Å apart.", "This is the lowest state found from five collinear starts. The list's distances and energies, per Fe, are from rougher runs with fewer k-points, on the structure relaxed from parallel spins. With the two compared states relaxed and with the full k-points, this state lies 140 meV per Fe below parallel spins. The list leaves out the state without moments, which lies at +449.", "In its magnetic order, a distortion shifts atoms by up to 0.01 Å, which is averaged out in the structure that is given."]}}